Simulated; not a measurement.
{"formula": "C13H7Cl2N2O2", "space_group": "P-1", "property": "orbital make-up of the electronic states", "method": {"name": "r²SCAN+rVV10, with Löwdin's projections of the states", "program": "our DFT code", "known_error": "In our tests on 61 crystals, our DFT code and VASP agreed within 0.05 eV on a centre and 1 point on a share nine times in ten, but another choice of orbitals often changes a share by 10 to 60% of itself, and typically moves a centre by 0.1 eV, or by 0.3 for an early metal's d and 0.7 for a metal's p."}, "notes": ["Our DFT code projects the states on free atoms' orbitals, made orthogonal by Löwdin's method, and our own script averages over energy, so counts and shares are approximate.", "A shell's centre is the mean energy of the middle 80% of its filled states, over all its element's atoms, and its marks are the means around their 10% and 90% points. Its count includes its share of the bonds, so a formally empty shell has one too.", "Energies are from the valence-band top, and states are counted down to −12 eV. A shell may have gaps between its marks, so its centre is a mean and needn't be a level. Weight in a distant band can pull a mark far out, and the centre too.", "The shares of the highest filled and the lowest empty state are means over any states that are degenerate with them. Those within 0.3 eV can differ, since a flatter band nearby can outweigh that state.", "The rest of the states lies in shells that aren't named, such as most elements' outer s, or in no orbital, as between the atoms.", "The remaining notes are on the crystal's structure and ground state.", "r²SCAN+rVV10 can choose the wrong magnetic order, or give one to a crystal that really has none."], "caution": "Some of these results are doubtful; see the notes after them.", "values": {"filled_shells": {"C 2p": {"electrons_per_atom": 2.7, "centre_eV": -5.37, "lower_mark_eV": -9.8, "upper_mark_eV": -1.5}, "H 1s": {"electrons_per_atom": 0.7, "centre_eV": -6.19, "lower_mark_eV": -9.9, "upper_mark_eV": -4.1}, "O 2p": {"electrons_per_atom": 4.4, "centre_eV": -3.55, "lower_mark_eV": -8.1, "upper_mark_eV": -0.9}, "N 2p": {"electrons_per_atom": 2.5, "centre_eV": -7.64, "lower_mark_eV": -11.2, "upper_mark_eV": -3.3}, "Cl 3p": {"electrons_per_atom": 5.0, "centre_eV": -3.86, "lower_mark_eV": -7.1, "upper_mark_eV": -2.0}}, "shares_within_0.3_eV_of_the_valence_band_top_percent": {"O 2p": 48, "N 2p": 29, "C 2p": 21, "the rest": 1}, "shares_within_0.3_eV_of_the_conduction_band_bottom_percent": {"O 2p": 53, "N 2p": 25, "C 2p": 20, "the rest": 2}, "shares_of_the_highest_filled_state_percent": {"O 2p": 48, "N 2p": 30, "C 2p": 21, "the rest": 1}, "shares_of_the_lowest_empty_state_percent": {"O 2p": 53, "N 2p": 24, "C 2p": 21, "the rest": 2}}, "structure": {"cell": {"a": 7.452, "b": 7.993, "c": 11.232, "alpha": 87.16, "beta": 70.93, "gamma": 69.36}, "sites": [["C", "2i", 0.0131, 0.2332, 0.4287], ["C", "2i", 0.0973, 0.9605, 0.3087], ["C", "2i", 0.0964, 0.9831, 0.7033], ["C", "2i", 0.1522, 0.0663, 0.374], ["C", "2i", 0.1489, 0.0885, 0.7788], ["C", "2i", 0.1817, 0.7071, 0.5786], ["C", "2i", 0.2029, 0.3138, 0.8573], ["C", "2i", 0.2227, 0.4732, 0.8806], ["C", "2i", 0.2339, 0.173, 0.9351], ["C", "2i", 0.2345, 0.8157, 0.6429], ["C", "2i", 0.2754, 0.4853, 0.9871], ["C", "2i", 0.286, 0.1835, 0.041], ["C", "2i", 0.3062, 0.3438, 0.0656], ["H", "2i", 0.0547, 0.315, 0.4813], ["H", "2i", 0.1955, 0.5832, 0.8209], ["H", "2i", 0.303, 0.0172, 0.3814], ["H", "2i", 0.2914, 0.6082, 0.0096], ["H", "2i", 0.2915, 0.578, 0.5348], ["H", "2i", 0.31, 0.0723, 0.1001], ["H", "2i", 0.3473, 0.3591, 0.1474], ["O", "2i", 0.1161, 0.3506, 0.6702], ["O", "2i", 0.2137, 0.884, 0.9304], ["N", "2i", 0.1512, 0.258, 0.7601], ["N", "2i", 0.2, 0.0338, 0.8845], ["Cl", "2i", 0.2781, 0.7575, 0.2369], ["Cl", "2i", 0.4819, 0.743, 0.6449]], "relaxed_in": "r²SCAN+rVV10", "starting_structure": "a measured one from the Crystallography Open Database"}, "ground_state": {"method": "r²SCAN+rVV10", "program": "our DFT code", "energy_above_hull_meV_per_atom": 460, "magnetic_order": "antiferromagnetic"}, "notes_on_the_results": {"notes": ["What a shell has below the lowest energy that is counted, as in the 2s bands of N, O and F, is left out, so its count can be short. That limit may run through a band here, so the marks and centres of N 2p may depend on it.", "The remaining notes are on the crystal's structure and ground state.", "Its volume ends 7% smaller than in the measured structure from which it began. The calculation leaves out thermal and zero-point expansion.", "Where a spin is spread over several atoms, as here, the gap in r²SCAN+rVV10 was typically about half of HSE06's in our tests."]}, "run_times": {"this_property": ["Our DFT code, r²SCAN+rVV10 single point with density of states (52 atoms, 48 k-points, 432-point k-mesh for the density of states, spin-polarised): 10 min on 16 vCPUs (AMD EPYC)."]}}